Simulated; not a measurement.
{"material": "Hf0.5Zr0.5O2 with Ge on 6.25% of the cation sites, as a (001) film at -2% biaxial strain", "series": ["Hf0.5Zr0.5O2 with 2 X on cation sites, in a cell of 32 formula units, as a (001) film at -2% strain: the element X changes", "Hf0.5Zr0.5O2 with 2 Ge on cation sites, in a cell of 32 formula units, as a (001) film: the strain changes", "Fluorite oxides with 2 Ge on cation sites, in a cell of 32 formula units, as a (001) film at -2% strain: the host changes", "Hf0.5Zr0.5O2 with n Ge on cation sites, in a cell of 32 formula units, as a (001) film at -2% strain: the number n changes"], "method": "Plane-wave PAW DFT in our DFT code, with static nuclei, in a neutral periodic cell of 32 formula units, Hf15Zr15Ge2O64. Structures were searched with the learned potential PET-MAD, which also proposed the steps, and relaxed on r²SCAN+rVV10's forces at the k-point (¼, ¼, ¼). Values in r²SCAN, PBEsol and LDA are each relaxed again in that functional, on its own lattice, and HSE06's are single points on the r²SCAN+rVV10 structures. Energies, gaps and charges are taken on four k-points that include Γ, after a search for lower electronic states, which also tries spin in the main method, and in the others if the gap is narrow. A gap is between the last filled and the first empty level there, a defect's included. The smooth cutoff is centred at 570 eV, or 510 eV in HSE06. The film is a bulk cell with no surfaces, whose plane is held at this strain from the same composition's stress-free polar phase (positive is tensile). It can stretch and shear out of that plane. The polar phase's long axis is a, its polar and spacer layers alternate along b, and its polar axis is c. Space groups are those of the pure oxides. The starting state was tested for a plateau by relaxing its atoms further, towards 0.001 eV/Å, and then its cell if they moved, and any fall of over 0.5 meV per formula unit was kept. The reversed states and any minimum on a route weren't tested so. The cations are in one fixed quasi-random arrangement. VASP 6.6.1 repeated the r²SCAN+rVV10 points at (¼, ¼, ¼) and 600 eV. Coordinations are Hoppe's effective ones, with their weighted bond lengths. The dopants' and vacancies' sites aren't searched again in the reversed state, so it can differ in energy. Uniform reversal is a climbing elastic band on which the rows of anions along c are held in step, as is the ions' net shift along a and b. The atoms are otherwise free. A barrier is its top over the starting state. That top wasn't tested for a second unstable direction, so a lower way may lie beside it. The polarisation is half the charge that a reversal moves along c, by Berry phases. Those phases, and the images' and the reversed state's energies, are at (¼, ¼, ¼). The steepest slope is the field along c at which the band's own path would run downhill throughout. Nothing is relaxed in a field, so it only estimates the intrinsic coercive field. Real films switch by nuclei and moving walls, at lower fields. The free path holds no atoms, and its barrier depends on the cell's size. It was searched with PET-MAD, on which its way between the saddles rests. The other methods have only the saddle that is highest in the main one.", "known_errors": ["The checks against measurements give mean differences, for r²SCAN+rVV10 unless another method is named. Our marks were set beforehand. A value's is in brackets, and changes between compositions or stresses have to be within 50% of their size, with 80% going the right way.", "The polarisation by the tetragonal route, against spontaneous ones inferred from Y-doped HfO2 films: 12% off on 3 values (mark 20%). This met our marks.", "That polarisation, against √3 times the remanent one of (111) HfO2 films with Ce, Y or Zr: 2.1 times as large on 5 values (mark 20%); the changes are 46% off; 2 of 2 go the right way. This missed our marks. A remanent value counts only the part of a film that is polar and switches.", "The steepest slope of a uniform reversal's energy against its polarisation, on the route where it's least, against the coercive fields along c of (111) HfO2 films with Ce, Y or Zr: 7.7 times as large on 5 values (mark 50%). This missed our marks. Films switch by nuclei and moving walls.", "Barriers have no measured values. Other dopants weren't checked, nor the effects of vacancies or strain.", "VASP's r²SCAN+rVV10 differs by 4% on 22 barriers (of 74 meV per formula unit on average).", "In undoped crystals, on 24 barriers (of 106 meV per formula unit on average), the differences from the RPA are 5% for r²SCAN+rVV10, 7% for r²SCAN, 5% for PBEsol, 9% for LDA and 12% for HSE06.", "The free path is searched twice, the second time harder, and the lower sound one is kept. ", "Our DFT code warns that the Berry phases' mesh is coarse, but 2×2×4 k-points changed 15 polarisations by 0.3% at most.", "Another quasi-random arrangement of the dopants changed 48 uniform barriers by 11% on average, and 37 meV per formula unit at most."], "starting_state": {"r²SCAN+rVV10": {"a_b_c_A": [5.172, 4.917, 5.114], "angles_deg": [90.7, 90.0, 90.0], "volume_per_cation_site_A3": 32.52, "by_element": {"Ge": {"coordination": 5.7, "bond_A": 1.921, "bader_charge_e": 2.52}, "Hf": {"coordination": 6.7, "bond_A": 2.111, "bader_charge_e": 2.72}, "Zr": {"coordination": 6.7, "bond_A": 2.127, "bader_charge_e": 2.69}, "O": {"coordination": 3.3, "bader_charge_e": -1.35}}, "mean_anion_shifts_from_fluorite_A": {"tetragonal_along_a": 0.363, "polar_along_c": 0.265, "antipolar_along_c": 0.289}, "mean_stress_in_the_plane_GPa": -9.1}, "gap_eV": {"r²SCAN+rVV10": 4.32, "HSE06": 5.48}}, "uniform_reversal": {"by the tetragonal structure": {"motion": "The threefold oxygens go back through their fluorite sites, and the same layers end polar.", "barrier_meV_per_formula_unit": {"r²SCAN+rVV10": 42.8, "r²SCAN": 41.3, "PBEsol": 40.2, "HSE06": 36.6, "r²SCAN+rVV10 in VASP": 45.4}, "polarisation_uC_per_cm2": {"r²SCAN+rVV10": 52.7, "r²SCAN": 50.6, "PBEsol": 53.6, "LDA": 55.6}, "steepest_slope_as_a_field_there_and_back_MV_per_cm": {"r²SCAN+rVV10": [10.4, 11.4], "r²SCAN": [9.3, 10.9], "PBEsol": [9.5, 10.8], "LDA": [12.1, 10.6]}, "reversed_state's_energy_meV_per_formula_unit": {"r²SCAN+rVV10": 10.3, "r²SCAN": 10.5, "PBEsol": 9.1, "LDA": 9.5}, "r²SCAN+rVV10": {"tetragonal_minimum": "yes", "anions'_mean_travel_against_the_cations_A": 0.535, "effective_charge_of_an_anion_over_that_travel_e": -2.0, "images": {"charge_switched_uC_per_cm2": [0.0, 6.6, 13.9, 23.4, 30.9, 40.3, 52.0, 64.7, 74.9, 83.2, 92.2, 99.1, 105.5], "energy_meV_per_formula_unit": [0.0, 6.7, 20.5, 28.4, 23.4, 10.1, 1.6, 14.6, 35.2, 43.2, 33.7, 18.2, 10.3], "largest_force_left_eV_per_A": 0.04}}, "top": {"r²SCAN+rVV10": {"a_b_c_A": [5.172, 4.917, 5.123], "angles_deg": [89.5, 89.8, 90.0], "volume_per_cation_site_A3": 32.57, "by_element": {"Ge": {"coordination": 4.3, "bond_A": 1.84, "bader_charge_e": 2.51}, "Hf": {"coordination": 6.4, "bond_A": 2.105, "bader_charge_e": 2.73}, "Zr": {"coordination": 6.4, "bond_A": 2.115, "bader_charge_e": 2.69}, "O": {"coordination": 3.1, "bond_A": 2.084, "bader_charge_e": -1.35}}, "mean_anion_shifts_from_fluorite_A": {"tetragonal_along_a": 0.321, "polar_along_c": -0.149, "antipolar_along_c": -0.127}, "mean_stress_in_the_plane_GPa": -10.2}, "gap_eV": {"r²SCAN+rVV10": 4.56, "HSE06": 5.72}}}, "with the layers changing roles": {"motion": "The spacer layers turn polar as the polar ones turn into spacers. Halfway is the Pbcn structure, or the tetragonal one where the antipolar shift vanishes.", "barrier_meV_per_formula_unit": {"r²SCAN+rVV10": 41.1, "r²SCAN": 40.4, "PBEsol": 39.0, "LDA": 35.3, "HSE06": 38.1, "r²SCAN+rVV10 in VASP": 42.9}, "polarisation_uC_per_cm2": {"r²SCAN+rVV10": 52.1, "r²SCAN": 49.9, "PBEsol": 53.0, "LDA": 55.0}, "steepest_slope_as_a_field_there_and_back_MV_per_cm": {"r²SCAN+rVV10": [11.5, 11.1], "r²SCAN": [11.1, 10.8], "PBEsol": [11.3, 10.6], "LDA": [10.7, 10.4]}, "reversed_state's_energy_meV_per_formula_unit": {"r²SCAN+rVV10": 0.6, "r²SCAN": 0.4, "PBEsol": 0.3, "LDA": 0.5}, "antipolar_shift_near_halfway_A": {"r²SCAN+rVV10": 0.03, "r²SCAN": 0.03, "PBEsol": 0.03, "LDA": 0.03}, "r²SCAN+rVV10": {"anions'_mean_travel_against_the_cations_A": 0.528, "effective_charge_of_an_anion_over_that_travel_e": -2.0, "images": {"charge_switched_uC_per_cm2": [0.0, 8.4, 17.6, 28.6, 37.4, 45.7, 57.0, 66.3, 75.6, 82.5, 89.4, 96.5, 104.2], "energy_meV_per_formula_unit": [0.0, 10.4, 31.1, 40.8, 36.4, 30.0, 29.5, 36.5, 41.1, 37.0, 25.1, 9.4, 0.6], "largest_force_left_eV_per_A": 0.03}}, "top": {"r²SCAN+rVV10": {"a_b_c_A": [5.172, 4.917, 5.109], "angles_deg": [90.6, 89.5, 90.0], "volume_per_cation_site_A3": 32.48, "by_element": {"Ge": {"coordination": 5.1, "bond_A": 1.888, "bader_charge_e": 2.53}, "Hf": {"coordination": 6.3, "bader_charge_e": 2.73}, "Zr": {"coordination": 6.4, "bond_A": 2.122, "bader_charge_e": 2.69}, "O": {"coordination": 3.1, "bond_A": 2.09, "bader_charge_e": -1.35}}, "mean_anion_shifts_from_fluorite_A": {"tetragonal_along_a": 0.309, "polar_along_c": -0.11, "antipolar_along_c": 0.107}, "mean_stress_in_the_plane_GPa": -9.9}, "gap_eV": {"r²SCAN+rVV10": 4.52, "HSE06": 5.67}}}, "across the cation planes": {"motion": "The threefold oxygens go on through a plane of cations, by the Pbcm structure. That moves charge the opposite way to the other two routes.", "barrier_meV_per_formula_unit": {"r²SCAN+rVV10": 135.2, "r²SCAN": 150.4, "PBEsol": 134.8, "LDA": 128.7, "HSE06": 165.3, "r²SCAN+rVV10 in VASP": 137.0}, "polarisation_uC_per_cm2": {"r²SCAN+rVV10": 74.1, "r²SCAN": 75.5, "PBEsol": 73.5, "LDA": 73.7}, "steepest_slope_as_a_field_there_and_back_MV_per_cm": {"r²SCAN+rVV10": [14.0, 14.6], "r²SCAN": [15.3, 15.8], "PBEsol": [13.7, 14.2], "LDA": [13.5, 14.0]}, "reversed_state's_energy_meV_per_formula_unit": {"r²SCAN": 1.8, "PBEsol": 1.5, "LDA": 1.9}, "r²SCAN+rVV10": {"anions'_mean_travel_against_the_cations_A": 0.752, "effective_charge_of_an_anion_over_that_travel_e": -2.0, "images": {"charge_switched_uC_per_cm2": [0.0, 8.0, 20.9, 36.2, 53.8, 74.3, 95.5, 113.7, 128.6, 140.4, 148.2], "energy_meV_per_formula_unit": [0.0, 10.0, 46.0, 81.5, 119.5, 135.2, 117.4, 78.7, 44.6, 10.9], "largest_force_left_eV_per_A": 0.04}}, "top": {"r²SCAN+rVV10": {"a_b_c_A": [5.172, 4.917, 5.042], "angles_deg": [90.1, 89.9, 90.0], "volume_per_cation_site_A3": 32.06, "by_element": {"Ge": {"coordination": 5.5, "bond_A": 1.928, "bader_charge_e": 2.5}, "Hf": {"coordination": 6.2, "bond_A": 2.106, "bader_charge_e": 2.71}, "Zr": {"coordination": 6.2, "bond_A": 2.121, "bader_charge_e": 2.67}, "O": {"coordination": 3.0, "bond_A": 2.085, "bader_charge_e": -1.34}}, "mean_anion_shifts_from_fluorite_A": {"tetragonal_along_a": 0.37, "polar_along_c": 0.633, "antipolar_along_c": 0.633}, "mean_stress_in_the_plane_GPa": -4.7}, "gap_eV": {"r²SCAN+rVV10": 4.17, "HSE06": 5.33}}}}, "easiest_uniform_route": {"r²SCAN+rVV10": "with the layers changing roles or by the tetragonal structure (within 2 meV)", "r²SCAN": "with the layers changing roles or by the tetragonal structure (within 2 meV)", "PBEsol": "with the layers changing roles or by the tetragonal structure (within 2 meV)", "LDA": "with the layers changing roles", "HSE06": "by the tetragonal structure or with the layers changing roles (within 2 meV)", "r²SCAN+rVV10 in VASP": "with the layers changing roles"}, "lowest_free_path_found": {"search": "PET-MAD relaxed 14 paths, towards 3 reversed states. The one that was kept, by its r²SCAN+rVV10 top, began as the route with the layers changing roles, taken as a moving front. It has 2 high summits in PET-MAD, of which r²SCAN+rVV10 refined 1.", "barrier_meV_per_formula_unit": {"r²SCAN+rVV10": 19.7, "r²SCAN": 19.3, "PBEsol": 19.8, "LDA": 16.2, "HSE06": 15.4, "r²SCAN+rVV10 in VASP": 22.1}, "PET-MAD": {"deepest_well_on_the_way_under_both_polar_states_meV_per_formula_unit": 5}, "r²SCAN+rVV10": {"barrier_eV_per_cell": 0.63, "barrier_over_the_lowest_uniform_one": 0.48, "rows_of_oxygen_at_the_top": {"under a fifth of the way": 1, "on their way": 7, "over four fifths of the way": 8}}, "top": {"r²SCAN+rVV10": {"a_b_c_A": [5.172, 4.917, 5.128], "angles_deg": [90.5, 89.4, 90.0], "volume_per_cation_site_A3": 32.6, "by_element": {"Ge": {"coordination": 4.8, "bond_A": 1.844, "bader_charge_e": 2.53}, "Hf": {"coordination": 6.4, "bond_A": 2.107, "bader_charge_e": 2.73}, "Zr": {"coordination": 6.5, "bond_A": 2.124, "bader_charge_e": 2.69}, "O": {"coordination": 3.1, "bond_A": 2.088, "bader_charge_e": -1.35}}, "mean_anion_shifts_from_fluorite_A": {"tetragonal_along_a": 0.315, "polar_along_c": -0.132, "antipolar_along_c": 0.126}, "mean_stress_in_the_plane_GPa": -9.1}, "gap_eV": {"r²SCAN+rVV10": 4.46, "HSE06": 5.63}}}, "changes": {"from": "Hf0.5Zr0.5O2 with Ge on 6.25% of the cation sites, as a (001) film at 0% biaxial strain", "the barrier to uniform reversal by the tetragonal structure, in meV per formula unit": {"r²SCAN+rVV10": 8.2, "r²SCAN": 9.2, "PBEsol": 4.7, "HSE06": 6.8, "methods_agree_on_the_sign": "yes"}, "the barrier to uniform reversal with the layers changing roles, in meV per formula unit": {"r²SCAN+rVV10": 9.3, "PBEsol": 7.0, "LDA": 3.5, "HSE06": 8.3, "methods_agree_on_the_sign": "yes among these, but there is no value in r²SCAN", "note": "The other case's record lists a doubt on this."}, "the barrier to uniform reversal across the cation planes, in meV per formula unit": {"r²SCAN+rVV10": -29.6, "r²SCAN": -35.4, "PBEsol": -28.1, "LDA": -23.9, "HSE06": -38.0, "methods_agree_on_the_sign": "yes"}, "the barrier on the lowest free path found, in meV per formula unit": {"r²SCAN+rVV10": 0.2, "r²SCAN": 1.5, "PBEsol": -0.6, "LDA": -3.0, "HSE06": -0.3, "methods_agree_on_the_sign": "too close to tell"}, "the polarisation that reverses by the tetragonal structure, in μC/cm²": {"r²SCAN+rVV10": 7.9, "r²SCAN": 8.6, "PBEsol": 7.6, "LDA": 6.5, "methods_agree_on_the_sign": "yes"}, "the polarisation that reverses across the cation planes, in μC/cm²": {"r²SCAN+rVV10": -3.0, "r²SCAN": -3.7, "PBEsol": -2.6, "LDA": -1.4, "methods_agree_on_the_sign": "yes"}}, "r²SCAN+rVV10_structure_at_the_top_with_the_layers_changing_roles": {"cell_A": [[10.344, 0.0, 0.0], [0.0, 9.835, 0.0], [0.086, -0.113, 10.217]], "fractional_positions": {"Ge": "0.0195 0.0019 0.0178; 0.2246 0.5088 0.2754", "Hf": "0.0126 0.9956 0.5280; 0.9913 0.2558 0.7756; 0.0101 0.4966 0.5241; 0.9875 0.7538 0.2713; 0.2623 0.2567 0.5213; 0.2584 0.7482 0.5198; 0.4992 0.2518 0.2787; 0.4898 0.2580 0.7786; 0.5054 0.5025 0.0292; 0.5132 0.4914 0.5261; 0.4952 0.7442 0.2748; 0.7403 0.0032 0.7742; 0.7475 0.2484 0.0201; 0.7639 0.2528 0.5248; 0.7489 0.7550 0.0246", "Zr": "0.9927 0.2410 0.2626; 0.0058 0.4964 0.0235; 0.9944 0.7631 0.7827; 0.2374 0.9987 0.2752; 0.2482 0.0012 0.7712; 0.2562 0.2665 0.0348; 0.2425 0.4976 0.7733; 0.2545 0.7546 0.0216; 0.5003 0.0003 0.0269; 0.5050 0.9946 0.5228; 0.4949 0.7527 0.7719; 0.7419 0.9927 0.2744; 0.7498 0.4960 0.2716; 0.7445 0.4995 0.7759; 0.7622 0.7570 0.5292", "O": "0.1531 0.1182 0.1281; 0.0912 0.1166 0.3818; 0.1640 0.1097 0.6246; 0.0774 0.1080 0.8824; 0.1009 0.3727 0.1484; 0.1656 0.3783 0.3903; 0.1071 0.3620 0.6434; 0.1418 0.3665 0.8962; 0.1621 0.6183 0.1425; 0.0871 0.6094 0.3733; 0.1636 0.6061 0.6236; 0.0938 0.6201 0.8868; 0.0852 0.8783 0.1375; 0.1434 0.8633 0.3947; 0.1095 0.8627 0.6468; 0.1474 0.8746 0.8978; 0.4067 0.1548 0.1275; 0.3441 0.1258 0.3832; 0.4108 0.1361 0.6351; 0.3340 0.1457 0.8817; 0.3417 0.4091 0.1658; 0.4117 0.3626 0.4147; 0.3585 0.3826 0.6519; 0.3924 0.3884 0.9041; 0.4140 0.6569 0.1169; 0.3330 0.6185 0.3688; 0.4114 0.6369 0.6245; 0.3403 0.6402 0.8763; 0.3446 0.8960 0.1416; 0.3937 0.8685 0.3979; 0.3560 0.8800 0.6444; 0.3965 0.8867 0.8936; 0.6554 0.1139 0.1320; 0.5898 0.1074 0.3782; 0.6634 0.1104 0.6242; 0.5872 0.1175 0.8813; 0.5992 0.3692 0.1476; 0.6565 0.3633 0.3966; 0.6095 0.3648 0.6507; 0.6417 0.3717 0.8998; 0.6571 0.6132 0.1314; 0.5878 0.6029 0.3756; 0.6616 0.6135 0.6297; 0.5919 0.6169 0.8830; 0.5946 0.8692 0.1478; 0.6446 0.8600 0.3980; 0.6080 0.8693 0.6488; 0.6470 0.8731 0.8987; 0.9100 0.1092 0.1173; 0.8402 0.1381 0.3750; 0.9146 0.1407 0.6271; 0.8307 0.1548 0.8660; 0.8515 0.3631 0.1461; 0.9073 0.3800 0.3938; 0.8591 0.3873 0.6455; 0.8926 0.3931 0.8946; 0.9034 0.6213 0.1365; 0.8406 0.6378 0.3826; 0.9162 0.6424 0.6306; 0.8408 0.6509 0.8771; 0.8389 0.8569 0.1635; 0.8969 0.8860 0.4010; 0.8605 0.8886 0.6546; 0.9027 0.9012 0.9160"}}, "run_times": ["tighter r²SCAN+rVV10 relaxations of the phases in our DFT code, 6 runs (96 atoms): 62 to 90 s each on 8 vCPUs (AMD EPYC).", "one route's r²SCAN+rVV10 relaxations and elastic bands in our DFT code, with starts and steps from PET-MAD, 3 runs (96 atoms): 1,133 to 1,286 s each on 8 vCPUs (AMD EPYC, Intel Xeon).", "a search for paths with PET-MAD, and its r²SCAN+rVV10 saddles in our DFT code, 2 runs (96 atoms): 1,008 to 2,371 s each on 16 vCPUs (Intel Xeon).", "r²SCAN+rVV10 single points in our DFT code, with a search for lower electronic states and Bader charges (96 atoms): 1,259 s on 8 vCPUs (AMD EPYC).", "the phases, bands and saddle relaxed again in r²SCAN, in our DFT code, with steps from PET-MAD (96 atoms): 1,890 s on 8 vCPUs (Intel Xeon).", "tighter r²SCAN relaxations of the phases in our DFT code (96 atoms): 333 s on 8 vCPUs (Intel Xeon).", "r²SCAN single points in our DFT code, with a search for lower electronic states (96 atoms): 826 s on 8 vCPUs (Intel Xeon).", "the phases, bands and saddle relaxed again in PBEsol, in our DFT code, with steps from PET-MAD (96 atoms): 962 s on 8 vCPUs (Intel Xeon).", "tighter PBEsol relaxations of the phases in our DFT code (96 atoms): 224 s on 8 vCPUs (Intel Xeon).", "PBEsol single points in our DFT code, with a search for lower electronic states (96 atoms): 270 s on 8 vCPUs (Intel Xeon).", "the phases, bands and saddle relaxed again in LDA, in our DFT code, with steps from PET-MAD (96 atoms): 1,587 s on 8 vCPUs (AMD EPYC).", "tighter LDA relaxations of the phases in our DFT code (96 atoms): 202 s on 8 vCPUs (AMD EPYC).", "LDA single points in our DFT code, with a search for lower electronic states (96 atoms): 318 s on 8 vCPUs (Intel Xeon).", "HSE06 single points in our DFT code, with a search for lower electronic states (96 atoms): 2,127 s on 16 vCPUs (AMD EPYC).", "r²SCAN+rVV10 single points in our DFT code, with a search for lower electronic states and Berry phases (96 atoms): 1,944 s on 8 vCPUs (Intel Xeon).", "r²SCAN single points in our DFT code, with a search for lower electronic states and Berry phases (96 atoms): 1,744 s on 8 vCPUs (Intel Xeon).", "PBEsol single points in our DFT code, with a search for lower electronic states and Berry phases (96 atoms): 463 s on 8 vCPUs (Intel Xeon).", "LDA single points in our DFT code, with a search for lower electronic states and Berry phases (96 atoms): 616 s on 8 vCPUs (AMD EPYC)."]}